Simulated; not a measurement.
{"formula": "PrPdIn2", "space_group": "I4mm", "property": "Bader charges", "method": {"name": "r²SCAN, with Bader's analysis of the density", "program": "our DFT code", "known_error": "In our tests on ten compounds of lanthanides with 4f in the core, our DFT code's charge on the lanthanide was 0.03 to 0.08 e higher than VASP's, and no other element's differed by more."}, "notes": ["Sites are numbered by element in the order of the structure's list, and are given only where an element's atoms differ by 0.05 e or more.", "A Bader charge is not an oxidation state: in a salt it's usually smaller, and in an alloy it also counts how the atoms share the space.", "Our own script averages the atoms' charges, and gives any maximum of the density on a bond between two like atoms of a non-metal or metalloid to those atoms.", "Electrons between the atoms, as in an electride, count as an atom's unless the density has a maximum there.", "The remaining notes are on the crystal's structure and ground state.", "A real form can lie above another if it is made at high pressure or temperature. DFT can also misrank two forms, as r²SCAN puts rutile above anatase, and hcp Co above bcc.", "Pr is calculated as trivalent, with its 4f electrons held in the core, so their moment and levels are left out. Its PAW file is pslibrary's, regenerated with an added f projector that was set by agreement with VASP."], "structure": {"cell": {"a": 14.116, "c": 9.31}, "sites": [["Pr", "2a", 0, 0, 0], ["Pr", "2a", 0, 0, 0.4675], ["Pr", "8c", 0.2032, 0.2032, 0.5897], ["Pr", "8d", 0.2793, 0, 0.0748], ["Pd", "4b", 0, 0.5, 0.3452], ["Pd", "8c", 0.16, 0.16, 0.9247], ["Pd", "8d", 0.219, 0, 0.4344], ["In", "8c", 0.1341, 0.1341, 0.2449], ["In", "8d", 0.164, 0, 0.7433], ["In", "8d", 0.3834, 0, 0.5985], ["In", "16e", 0.1399, 0.3525, 0.3389]], "relaxed_in": "r²SCAN", "starting_structure": "a measured one from the Crystallography Open Database"}, "values": {"mean_charges_e": {"Pr": 1.42, "Pd": -1.06, "In": -0.18}, "charges_of_unlike_sites_e": {"Pr1": 1.45, "Pr2": 1.51, "Pr3": 1.44, "Pr4": 1.38, "Pd1": -0.84, "Pd2": -1.17, "Pd3": -1.07, "In1": -0.33, "In2": -0.17, "In3": 0.08, "In4": -0.24}, "mean_basin_volumes_Å3": {"Pr": 21.6, "Pd": 23.1, "In": 24.1}}, "ground_state": {"method": "r²SCAN", "program": "our DFT code", "energy_above_hull_meV_per_atom": 7, "magnetic_order_without_4f_moments": "none"}, "notes_on_the_results": {"notes": ["The remaining notes are on the crystal's structure and ground state.", "The crystal lies 7 meV per atom above another structure of this formula, one built by analogy with a form of LaPdIn₂, in space group Cmcm."]}, "run_times": {"this_property": ["Our DFT code, r²SCAN single point with Bader charges (40 atoms, 96 k-points): 1.9 min on 16 vCPUs (Intel Xeon)."]}}